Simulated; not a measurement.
{"formula": "Y2Te3", "space_group": "R-3m", "property": "point defect", "of": {"defect": "F on Te's site", "site": ["Te", "6c", 0, 0, 0.2196]}, "method": {"name": "DD-RSH-CAM supercell at one k-point, with the atoms held where r²SCAN+rVV10 left them after a search in PBEsol, and corrected for its size", "program": "VASP 6.6.1, with our DFT code for the band gap and the permittivities, and pydefect 0.10.1 for the correction", "known_error": "Seventeen donors' levels were 0.19 eV from measured ones on average, but the six deeper than 0.1 eV were 0.4 off and the worst 1.7."}, "notes": ["Charges from +1 to −1 were calculated, in a supercell of 50 atoms whose images lie 11.5 Å apart. There, at one mean-value k-point, away from Γ, VASP relaxed eleven defect structures with PBEsol, and then, with r²SCAN+rVV10, the best at each charge that the defect held. A relaxation stops, often at its first step in the second functional, once it is predicted to gain under 4 meV more in the first or 8 meV in the second, and that gain is counted. One that runs out of steps may have up to 50 meV left. The size correction (after Kumagai and Oba) uses a static permittivity of 7.7 to 17.2 by axis. Of two sites it is on the one that is lowest at a charge of +1, by 2.27 eV in PBEsol. Its other charges were started only there, and on another site its levels may differ.", "Only the nearest neighbours are listed, so longer bonds may be left out.", "A shallow level's depth isn't the hybrid's own, since the model takes its mass and permittivity from the study in r²SCAN.", "The remaining notes are on the crystal's structure and ground state.", "The gap in r²SCAN+rVV10 is typically 20 to 30% too narrow, by our tests.", "With spin–orbit coupling a gap in r²SCAN+rVV10 is usually too narrow, so it needn't be nearer the real one than the gap without."], "caution": "Some of these results are doubtful; see the notes after them.", "structure": {"cell": {"a": 4.365, "c": 31.413}, "sites": [["Y", "6c", 0, 0, 0.3969], ["Te", "3a", 0, 0, 0], ["Te", "6c", 0, 0, 0.2196]], "relaxed_in": "r²SCAN+rVV10", "starting_structure": "a calculated one from the Alexandria database"}, "values": {"host_band_gap_eV": 1.67, "stable_charges": [1, 0], "further_charges_may_be_stable": true, "transition_levels": [{"charges": "+1/0", "above_valence_band_eV": 1.63, "below_conduction_band_eV": 0.04, "kind": "shallow donor"}]}, "ground_state": {"method": "r²SCAN+rVV10", "program": "our DFT code", "energy_above_hull_meV_per_atom": 74, "magnetic_order": "none"}, "notes_on_the_results": {"notes": ["VASP then ran DD-RSH-CAM on two of the defect's structures and on the perfect cell, with the atoms held. Those are the states that were stable in r²SCAN or might become so, and the hybrid hasn't tested any other charge. The valence-band top is the perfect cell's highest level, moved by r²SCAN's step from its k-point to the true top, and the gap of 1.7 eV is DD-RSH-CAM's by our DFT code. These values leave out spin–orbit coupling, which narrows the ground state's gap by 0.21 eV. DD-RSH-CAM's share of exact exchange falls from 100% at short range to 12% at long range, which is the inverse of the crystal's electronic permittivity, and is half way between at 0.4 Å.", "As the Fermi level rises through the gap, the defect's charge goes from +1 to 0. (+1/0) is shallow: no deeper state of its electron was found, and a hydrogen-like model with a calculated band mass of 0.46 free-electron masses binds it by roughly 0.036 eV. No negative state was found to be stable in the gap.", "Counting from the valence-band top, the study from r²SCAN+rVV10's energies, in HSE06's gap of 1.5 eV, has (+1/0) shallow, about 0.036 eV from the conduction-band bottom by a hydrogen-like model.", "At a charge of +1, it has 3 Y at 2.43 Å, where Te had 3 Y at 2.97 Å, and lies 1.2 Å off the site.", "In DD-RSH-CAM some of the charge is in a band at a charge of 0, so that state is left out.", "At a charge of −1 the extra electrons spread widely from each of the search's usual starting structures that settled in PBEsol, whose conduction band lies too low. So four distorted starting structures were relaxed again at a k-point where that band lies 0.17 eV higher. None gave a settled structure with those electrons localised in the gap. A DX centre isn't ruled out.", "These further numbers aren't settled. A state at a charge of 0 isn't counted, since some of the charge is in a band. If it is counted, then by DD-RSH-CAM's own states, at +1 and 0, (+1/0) lies 0.06 eV below the conduction-band bottom. The energy of so spread an electron depends on the cell. At its one k-point, the perfect crystal's lowest empty level lies 0.29 eV above the conduction-band bottom, and the electron gains up to 0.19 eV by exchange with itself.", "The remaining notes are on the crystal's structure and ground state.", "The crystal lies 74 meV per atom above another structure of this formula, one from the Materials Project in space group Fddd."]}, "run_times": {"this_property": ["Our DFT code, r²SCAN DFPT permittivity and Born charges with their ground state (5 atoms, 100 k-points, 500-point k-mesh for the density and further k-points of its own for the field's response): 80 s on 4 vCPUs (Intel Xeon).", "Our DFT code, RPA@r²SCAN dielectric matrix at one q-point with its ground state (5 atoms, 4 k-points, 721 empty bands, 150 eV screening cutoff): 6 s on 16 vCPUs (Intel Xeon).", "Our DFT code, DD-RSH-CAM single point (5 atoms, 100 k-points): 82 s on 16 vCPUs (Intel Xeon).", "Our DFT code, DD-RSH-CAM's screened stand-in single point with band energies (5 atoms, 100 k-points, bands at 4 k-points): 65 s on 16 vCPUs (Intel Xeon).", "Our DFT code, r²SCAN single point, 2 runs (5 atoms): 5 s (64 k-points) and 9 s (338 k-points) on 4 vCPUs (Intel Xeon).", "Our DFT code, r²SCAN single point with band energies, 4 runs (5 atoms): from 7 s (64 k-points, bands at 19 k-points) to 9 s (64 k-points, bands at 49 k-points) on 4 vCPUs (Intel Xeon), summing to 31 s.", "Our DFT code, HSE06 single point with band energies (5 atoms, 100 k-points, bands at 4 k-points): 80 s on 16 vCPUs (Intel Xeon).", "Our DFT code, r²SCAN DFPT Γ-point phonons, permittivity and Born charges with their ground state (5 atoms, 100 k-points, 500-point k-mesh for the density and further k-points of its own for the field's response): 71 s on 16 vCPUs (Intel Xeon).", "pydefect, finite-size charge corrections, 11 runs: 1 to 4 s each on 4 vCPUs (AMD EPYC), summing to 28 s.", "Its runs, timed or not, include those on the perfect crystal, and the semilocal search for the defect's structures."]}}